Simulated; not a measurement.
{"formula": "Cu2CoSnSe4", "space_group": "I-42m", "property": "orbital make-up of the electronic states", "method": {"name": "r²SCAN, with Löwdin's projections of the states", "program": "our DFT code", "known_error": "In our tests on 61 crystals, our DFT code and VASP agreed within 0.05 eV on a centre and 1 point on a share nine times in ten, but another choice of orbitals often changes a share by 10 to 60% of itself, and typically moves a centre by 0.1 eV, or by 0.3 for an early metal's d and 0.7 for a metal's p."}, "notes": ["Our DFT code projects the states on free atoms' orbitals, made orthogonal by Löwdin's method, and our own script averages over energy, so counts and shares are approximate.", "A shell's centre is the mean energy of the middle 80% of its filled states, over all its element's atoms, and its marks are the means around their 10% and 90% points. Its count includes its share of the bonds, so a formally empty shell has one too.", "Energies are from the valence-band top, and states are counted down to −12 eV, or −17 for Sn 5s, Sn 5p and Se 4p. A shell may have gaps between its marks, so its centre is a mean and needn't be a level. Weight in a distant band can pull a mark far out, and the centre too.", "The shares of the highest filled and the lowest empty state are means over any states that are degenerate with them. Those within 0.3 eV can differ, since a flatter band nearby can outweigh that state.", "The rest of the states lies in shells that aren't named, such as most elements' outer s, or in no orbital, as between the atoms. Most metals' empty p shells aren't projected on, so their neighbours' counts and shares take in part of that weight.", "These states are calculated without spin–orbit coupling, which would split Se 4p and Sn 5p.", "The remaining notes are on the crystal's structure and ground state.", "r²SCAN can choose the wrong magnetic order, or give one to a crystal that really has none."], "caution": "The crystal's structure or ground state is in some doubt; see the notes after the results.", "values": {"filled_shells": {"Cu 3d": {"electrons_per_atom": 9.7, "centre_eV": -2.0, "lower_mark_eV": -3.8, "upper_mark_eV": -0.9}, "Co 3d": {"electrons_per_atom": 7.5, "centre_eV": -2.79, "lower_mark_eV": -4.8, "upper_mark_eV": -1.0}, "Sn 5s": {"electrons_per_atom": 1.4, "centre_eV": -8.33, "lower_mark_eV": -14.2, "upper_mark_eV": -4.0}, "Sn 5p": {"electrons_per_atom": 2.0, "centre_eV": null, "lower_mark_eV": null, "upper_mark_eV": -1.6}, "Se 4p": {"electrons_per_atom": 4.7, "centre_eV": -3.75, "lower_mark_eV": -5.8, "upper_mark_eV": -0.9}}, "shares_within_0.3_eV_of_the_valence_band_top_percent": {"Se 4p": 45, "Cu 3d": 35, "Co 3d": 15, "Sn 5p": 1, "the rest": 4}, "shares_within_0.3_eV_of_the_conduction_band_bottom_percent": {"Co 3d": 34, "Se 4p": 32, "Sn 5s": 16, "Cu 3d": 6, "Sn 5p": 2, "the rest": 10}, "shares_of_the_highest_filled_state_percent": {"Se 4p": 54, "Cu 3d": 34, "Co 3d": 7, "Sn 5p": 1, "the rest": 4}, "shares_of_the_lowest_empty_state_percent": {"Se 4p": 43, "Sn 5s": 26, "Co 3d": 12, "Cu 3d": 7, "Sn 5p": 1, "the rest": 10}}, "structure": {"cell": {"a": 5.666, "c": 11.282}, "sites": [["Cu", "4d", 0, 0.5, 0.25], ["Co", "2a", 0, 0, 0], ["Sn", "2b", 0, 0, 0.5], ["Se", "8i", 0.2359, 0.2359, 0.1328]], "relaxed_in": "r²SCAN", "starting_structure": "a measured one from the Crystallography Open Database"}, "ground_state": {"method": "r²SCAN", "program": "our DFT code", "energy_above_hull_meV_per_atom": 0, "magnetic_order": "antiferromagnetic"}, "notes_on_the_results": {"notes": ["Part of Sn 5p lies far down, among the s bands, which pull its lower mark down to −13.8 eV, and can pull its centre too, which comes out at −5.59 eV, so neither is given as a value.", "The remaining notes are on the crystal's structure and ground state.", "Without a U, the gap in r²SCAN of a compound with moments on an open d shell can be several times too narrow."]}, "run_times": {"this_property": ["Our DFT code, r²SCAN single point with density of states (16 atoms, 6×6×6 k-mesh, 11×11×11 k-mesh for the density of states, spin-polarised): 13 min on 16 vCPUs (AMD EPYC)."]}}